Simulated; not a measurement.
{"formula": "VTeSe4", "space_group": "P-1", "property": "one free layer's structure and bands, and the energy to peel it off the crystal", "method": {"name": "r²SCAN+rVV10", "program": "dft", "known_error": "Layers with moments or a Hubbard U are all but untested against measurement, and in our tests of r²SCAN+rVV10 on others its exfoliation energies lay within the wide scatter of measurements for three crystals and 35% under the one measurement for a fourth, and of gapless layers only graphene has been compared, whose work function it put 0.3 eV too low."}, "notes": ["The layer's values leave out spin–orbit coupling.", "The free layer keeps the order of spins that it has within the crystal, though the crystal as a whole is antiferromagnetic, and no other was tried.", "r²SCAN can give a metal moments that the real one lacks, so the layer's may be false, and so may the bands that it has with them.", "The shortest contact between the crystal's layers is Te–Se.", "The layer was relaxed with about 14 Å of vacuum between its images, keeping its symmetry, and wasn't tested for distortions or unstable vibrations. Its cell is converged to about 0.3% by its stress, with any steps made between relaxations in fixed cells.", "The space group and the ground state are the bulk crystal's, as are the sizes of the errors in the later notes, though their warnings about the method hold for the layer too.", "The remaining notes are on the crystal's structure and ground state.", "Without a U, r²SCAN+rVV10 can turn an insulating sulfide or selenide with moments into a metal, as r²SCAN did GaV₄S₈ in our tests, though most such metals had no gap in HSE06 either.", "r²SCAN+rVV10 can give a metal moments that are too large, or that the real one lacks, and can choose the wrong order."], "structure": {"free_layer": {"layer_group_in_its_standard_setting": "p-1", "cell": {"a": 6.334, "b": 9.474, "gamma": 115.34}, "columns": ["element", "x", "y", "height_Å", "moment_within_its_sphere_μB"], "atoms": [["V", 0.2699, 0.4992, -0.002, 0.73], ["V", 0.7301, 0.5008, 0.002, 0.73], ["Te", 0.7865, 0.9601, -0.505, 0.04], ["Te", 0.2135, 0.0399, 0.505, 0.04], ["Se", 0.5594, 0.5903, -1.886, -0.05], ["Se", 0.976, 0.4608, -1.88, -0.05], ["Se", 0.3788, 0.3057, -1.234, -0.05], ["Se", 0.1345, 0.709, -0.942, -0.06], ["Se", 0.8655, 0.291, 0.942, -0.06], ["Se", 0.6212, 0.6943, 1.234, -0.05], ["Se", 0.024, 0.5392, 1.88, -0.05], ["Se", 0.4406, 0.4097, 1.886, -0.05]], "relaxed_in": "r²SCAN+rVV10"}, "bulk_crystal": {"cell": {"a": 6.423, "b": 6.941, "c": 7.3, "alpha": 100.9, "beta": 103.66, "gamma": 102.07}, "sites": [["V", "2i", 0.2741, 0.5038, 0.4982], ["Te", "2i", 0.198, 0.9537, 0.0549], ["Se", "2i", 0.032, 0.3871, 0.7249], ["Se", "2i", 0.0946, 0.7892, 0.6069], ["Se", "2i", 0.3965, 0.393, 0.1987], ["Se", "2i", 0.4658, 0.2463, 0.6059]], "relaxed_in": "r²SCAN+rVV10", "starting_structure": "a calculated one from the Alexandria database"}}, "values": {"exfoliation_energy_meV_per_Å2": 23.0, "exfoliation_energy_meV_per_atom": 105, "layer_band_gap_eV": 0.0, "layer_states_at_fermi_level_per_eV_per_atom": 0.41, "layer_work_function_eV": 5.24, "layer_magnetic_order": "ferromagnetic", "layer_net_moment_μB_per_formula_unit": 0.6, "layer_thickness_between_outermost_nuclei_Å": 3.77, "layer_strain_when_freed_percent": {"least": -5.7, "greatest": 5.4}, "layer_spacing_in_the_crystal_Å": 5.48, "shortest_contact_between_layers_Å": 3.39}, "ground_state": {"method": "r²SCAN+rVV10", "program": "dft", "energy_above_hull_meV_per_atom": 79, "magnetic_order": "antiferromagnetic"}, "run_times": {"this_property": ["r²SCAN+rVV10 single point, 12 runs (spin-polarised): from 32 s (12 atoms, 54 k-points, cell with vacuum) to 9.6 min (24 atoms, 324 k-points) on 16 vCPUs, summing to 57 min.", "r²SCAN+rVV10 relaxation in a fixed cell, 11 runs (12 atoms, 54 k-points, spin-polarised, cell with vacuum): from 46 s (7 steps) to 2.6 min (6 steps) on 16 vCPUs, summing to 16 min.", "r²SCAN+rVV10 single point with band energies, 2 runs (12 atoms, 54 k-points, spin-polarised, cell with vacuum): 57 s (bands at 102 k-points) and 2.1 min (bands at 134 k-points) on 16 vCPUs.", "Together these used 20 vCPU-hours."]}}